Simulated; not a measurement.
{"formula": "Ti13S24", "space_group": "P-1", "property": "relaxed structure and formation energy", "method": {"name": "r²SCAN", "program": "dft", "known_error": "On compounds other than oxides and halides in our tests, it missed measured formation enthalpies by 0.06 eV per atom and volumes by 1.6% on average. Its competing phases and elements may have used one too. Put on one zero, their energies agreed within 0.13 meV per atom in nine of ten, but about one magnetic run in fifty ended in another state."}, "notes": ["A learned potential took the relaxation's first steps, and DFT finished it. No distortion of lower symmetry was looked for, except any that an order of spins or orbitals brings, so the crystal may be unstable against one.", "The hull is built from a list of measured and predicted phases of these elements, in the same method. Most of those were relaxed by a learned potential and then loosely by DFT, which in a few left the potential's cell as it was.", "In our tests the cohesive energies of 22 transition metals missed by 0.4 eV per atom on average, and a compound carries its elements' errors in proportion.", "The states at the Fermi level are averaged over about 0.1 eV.", "A label such as Ti1 counts that element's sites, in the structure's order.", "The formation energy is relative to ω-Ti (lower in r²SCAN than its usual form) and orthorhombic S₈.", "Our list of phases has no other structure of this formula, so none was compared.", "The relaxed crystal is itself among the listed phases, one from the Materials Project."], "values": {"formation_energy_eV_per_atom": -1.537, "energy_above_hull_meV_per_atom": 0, "cohesive_energy_eV_per_atom": 5.1, "band_gap_eV": 0.0, "states_at_fermi_level_per_eV_per_atom": 0.4, "unenhanced_sommerfeld_coefficient_mJ_per_K2_per_mol_of_atoms": 0.94, "density_g_per_cm3": 3.24, "volume_Å3_per_atom": 19.26, "magnetic_order": "none", "dimensions_of_bonding": 3, "is_polar": false, "nearest_neighbours_Å": {"Ti–S": 2.36}, "neighbours": {"Ti1": "6 S (2 at 2.45 and 4 at 2.46 Å) and 2 Ti at 2.94 Å [TiS₆ octahedron]", "Ti2, Ti3, Ti4, Ti5, Ti6 and Ti8": "6 S at 2.36 to 2.55 Å [TiS₆ octahedron]", "Ti7": "6 S at 2.40 to 2.49 Å and 1 Ti at 2.94 Å [TiS₆ octahedron]", "S1, S2, S6, S7, S8, S9, S10, S11 and S12": "3 Ti at 2.36 to 2.45 Å", "S3, S4 and S5": "4 Ti at 2.45 to 2.55 Å"}, "lowest_mixture_of_other_formulas": [{"formula": "Ti7S12", "space_group": "P-1", "share_of_atoms": 0.513, "formation_energy_eV_per_atom": -1.574, "structure_is_from": "the Materials Project"}, {"formula": "TiS2", "space_group": "P-3m1", "share_of_atoms": 0.486, "formation_energy_eV_per_atom": -1.498, "structure_is_from": "the Materials Project"}], "energy_above_that_mixture_meV_per_atom": 0}, "structure": {"cell": {"a": 9.003, "b": 9.011, "c": 10.272, "alpha": 67.66, "beta": 67.59, "gamma": 82.44}, "sites": [["Ti", "1a", 0, 0, 0], ["Ti", "1c", 0, 0.5, 0], ["Ti", "1d", 0.5, 0, 0], ["Ti", "2i", 0.0046, 0.5016, 0.6599], ["Ti", "2i", 0.2456, 0.2594, 0.1679], ["Ti", "2i", 0.2492, 0.2555, 0.4963], ["Ti", "2i", 0.253, 0.2503, 0.8319], ["Ti", "2i", 0.4898, 0.0057, 0.333], ["S", "2i", 0.0383, 0.701, 0.7533], ["S", "2i", 0.039, 0.7043, 0.4187], ["S", "2i", 0.0421, 0.7084, 0.0834], ["S", "2i", 0.2079, 0.0415, 0.0841], ["S", "2i", 0.2083, 0.0414, 0.7502], ["S", "2i", 0.21, 0.0488, 0.4133], ["S", "2i", 0.2861, 0.4566, 0.2533], ["S", "2i", 0.287, 0.4542, 0.9191], ["S", "2i", 0.2888, 0.454, 0.5858], ["S", "2i", 0.4632, 0.7971, 0.2468], ["S", "2i", 0.4668, 0.7967, 0.9134], ["S", "2i", 0.4675, 0.7983, 0.5767]], "relaxed_in": "r²SCAN", "before_relaxation": {"source": "a calculated one from the Materials Project", "space_group": "P-1", "cell": {"a": 8.998, "b": 9.01, "c": 10.272, "alpha": 67.64, "beta": 67.58, "gamma": 82.48}, "sites": [["Ti", "1a", 0, 0, 0], ["Ti", "1c", 0, 0.5, 0], ["Ti", "1d", 0.5, 0, 0], ["Ti", "2i", 0.0048, 0.5016, 0.6601], ["Ti", "2i", 0.2463, 0.2595, 0.1673], ["Ti", "2i", 0.2498, 0.2561, 0.496], ["Ti", "2i", 0.2533, 0.2508, 0.8318], ["Ti", "2i", 0.49, 0.005, 0.3332], ["S", "2i", 0.0381, 0.7011, 0.7535], ["S", "2i", 0.0385, 0.7044, 0.4187], ["S", "2i", 0.0421, 0.7085, 0.0834], ["S", "2i", 0.2079, 0.0418, 0.084], ["S", "2i", 0.2086, 0.0417, 0.75], ["S", "2i", 0.21, 0.0494, 0.413], ["S", "2i", 0.2862, 0.4573, 0.2529], ["S", "2i", 0.2874, 0.455, 0.9186], ["S", "2i", 0.2895, 0.4548, 0.5855], ["S", "2i", 0.4628, 0.7967, 0.2469], ["S", "2i", 0.4664, 0.7967, 0.9136], ["S", "2i", 0.4667, 0.7983, 0.5772]]}}, "notes_on_the_results": {"notes": ["Through its 6 S, each Ti shares faces with 0 to 2 Ti, edges with 0 to 6 Ti, and corners with 0 to 12 Ti (Ti–S–Ti 131 to 132°).", "No lower state came from starting with parallel spins. The relaxation ended with a net 0.38 μB in its cell of 37 atoms, which counts as only a trace, so the final run had no spin."]}, "run_times": {"relaxation_and_ground_state": ["The learned potential PET-MAD, first guess at the structure, which DFT may not use (37 atoms): 37 s on 4 vCPUs (AMD EPYC).", "r²SCAN single point (37 atoms, 18 k-points, spin-polarised): 5 s on one H100 GPU.", "r²SCAN single point, 3 runs (37 atoms, 48 k-points, light settings): from 34 s to 1.7 min (spin-polarised) on 4 vCPUs, summing to 3.5 min.", "r²SCAN single point (37 atoms, 336 k-points): 1.9 min on 16 vCPUs (AMD EPYC).", "r²SCAN relaxation, 2 runs (37 atoms, 4×4×4 k-mesh, spin-polarised, 6 steps): 2.4 to 2.5 min each on 16 vCPUs.", "r²SCAN single point with band energies (37 atoms, 80 k-points, bands at 202 k-points): 83 s on 16 vCPUs (AMD EPYC).", "Together these used 2.5 vCPU-hours and 5 s of an H100."]}}